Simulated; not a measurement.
{"formula": "FePtO4", "space_group": "I4_1md", "property": "magnetic ground state among collinear orders", "method": {"name": "r²SCAN+U (U = 2.5 eV on Fe)", "program": "dft", "known_error": "On oxides and halides with a U in our tests, it told rightly whether a magnet has a net moment or is an antiferromagnet in 158 of 184, missed measured ordered moments by 0.3 μB on average, and gave an order to 10 of 11 that really have none. Its competing phases and elements may have used one too. Put on one zero, their energies agreed within 0.13 meV per atom in nine of ten, but about one magnetic run in fifty ended in another state."}, "notes": ["The moments are spins alone, and a site's is that within a sphere whose radius is about 0.4 of its atom's shortest bond.", "A label such as O1 counts that element's sites, in the structure's order.", "The values with spin–orbit coupling rest on a further run, with no atom moved and the spins started along c. All the others leave it out.", "The magnetic orders were compared without spin–orbit coupling, which is strong on Pt, and can change which is lowest."], "caution": "Some of these results are doubtful; see the notes after them.", "structure": {"cell": {"a": 6.414, "c": 6.243}, "sites": [["Fe", "4a", 0, 0, 0], ["Pt", "4a", 0, 0, 0.483], ["O", "8b", 0, 0.1948, 0.7369], ["O", "8b", 0, 0.1955, 0.242]], "relaxed_in": "r²SCAN+U (U = 2.5 eV on Fe)", "starting_structure": "a calculated one from the Alexandria database"}, "values": {"magnetic_order": "ferrimagnetic", "kind_of_order_is_decided_in_this_method": true, "net_moment_μB_per_formula_unit": 1.0, "magnetisation_T": 0.18, "site_moments_μB": {"Fe": [3.91, -3.91], "Pt": [0.31, 0.28], "O1": [0.23, 0.13], "O2": [0.14, 0.08]}, "spin_polarisation_at_fermi_level_percent": -84, "whole_band_gap_of_the_insulating_spin_eV": 1.79, "with_spin_orbit": {"sizes_of_spin_moments_μB": {"Fe": 3.9, "Pt": 0.26, "O": {"from": 0.06, "to": 0.2}}, "net_spin_moment_μB_per_formula_unit": 0.86}, "without_it_on_the_same_k_points": {"sizes_of_spin_moments_μB": {"Fe": 3.9, "Pt": 0.3, "O": {"from": 0.08, "to": 0.23}}, "net_spin_moment_μB_per_formula_unit": 1.0}, "list_of_orders": [{"order": "the ground state's order (spins opposed in all of the Fe–Fe pairs at 3.56 Å and none at 5.49 Å)", "energy_meV_per_magnetic_atom": -45}, {"order": "spins opposed in 1/4 of the Fe–Fe pairs at 3.56 Å and half at 5.49 Å", "energy_meV_per_magnetic_atom": -3.4}, {"order": "spins opposed in half of the Fe–Fe pairs at 3.56 Å and half at 5.49 Å", "energy_meV_per_magnetic_atom": -1.8}, {"order": "parallel spins with other moments on Pt and O", "energy_meV_per_magnetic_atom": -0.1}, {"order": "parallel spins", "energy_meV_per_magnetic_atom": 0}]}, "ground_state": {"method": "r²SCAN+U", "program": "dft", "energy_above_hull_meV_per_atom": 30}, "notes_on_the_results": {"notes": ["By their coarse meshes of k-points, the list's energies can be several meV off.", "The polarisation is averaged over about 0.1 eV, and is negative since it favours the minority spin.", "Spins are opposed in all of the Fe–Fe pairs at 3.57 Å.", "This is the lowest state found from 13 collinear starts. The list's distances and energies, per Fe, are from rougher runs with fewer k-points, on the structure relaxed from parallel spins. With the two compared states relaxed and with the full k-points, this state lies 55 meV per Fe below the state that is the list's zero. The list leaves out further states, from +0.2 up.", "The electrons with a U may settle in several states, and this is the lowest that a search found in this cell.", "It is a half-metal, with its gap in the majority spin. The polarisation's average reaches an edge of that gap, so the polarisation isn't a half-metal's 100% in the other spin, and the crystal may only be near one.", "The crystal comes out as a metal with its U, which suits insulators: a U favours moments, and an order of charges or orbitals that would open a gap can be missed."]}}